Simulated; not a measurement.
{"formula": "RbTlNiBr4", "space_group": "P2_1/m", "property": "altermagnetism and spin splitting", "method": {"name": "r²SCAN+U+rVV10 (U = 2.4 eV on Ni)", "program": "dft", "known_error": "Its classing of a given order agreed with a second analysis for all 137 antiferromagnets in our tests, so it is as sure as the calculated order and structure."}, "notes": ["These values belong to the calculated collinear order, which may well not be the real one, and another order would have others.", "In the calculated order, spins are opposed in half of the Ni–Ni pairs at 5.82 Å and in half at 6.38 Å. The real crystal's pattern can be another.", "The values leave out spin–orbit coupling.", "The remaining notes are on the crystal's structure and ground state.", "In our tests on five chlorides and bromides, the gap in r²SCAN with a U was up to 1.5 eV too narrow.", "r²SCAN+U+rVV10 can choose the wrong magnetic order, or give one to a crystal that really has none."], "values": {"is_altermagnet": false, "largest_spin_moment_within_a_sphere_μB": 1.64}, "structure": {"cell": {"a": 7.019, "b": 7.24, "c": 9.557, "beta": 110.56}, "sites": [["Rb", "2e", 0.1968, 0.25, 0.0415], ["Tl", "2e", 0.2831, 0.25, 0.5783], ["Ni", "2e", 0.7784, 0.25, 0.2144], ["Br", "2e", 0.5866, 0.25, 0.376], ["Br", "2e", 0.6429, 0.25, 0.9448], ["Br", "4f", -0.0135, 0.4979, 0.7169]], "relaxed_in": "r²SCAN+U+rVV10 (U = 2.4 eV on Ni)", "starting_structure": "a calculated one from the Alexandria database"}, "ground_state": {"method": "r²SCAN+U+rVV10", "program": "dft", "energy_above_hull_meV_per_atom": 64, "magnetic_order": "antiferromagnetic"}, "notes_on_the_results": {"notes": ["It isn't an altermagnet, since a translation takes one spin's atoms to the other's, which makes the two spins' bands the same at every k-point. None of the orders that were searched is one."]}}